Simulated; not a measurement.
{"formula": "ScFe4B4", "space_group": "P2_1/m", "property": "relaxed structure and formation energy", "method": {"name": "r²SCAN", "program": "dft", "known_error": "On magnetic metals in our tests, it missed measured formation enthalpies by 0.08 eV per atom and volumes by 2% on average. Its competing phases and elements may have used any of our builds. Put on one zero, their energies agreed within 0.13 meV per atom in nine of ten, but about one magnetic run in fifty ended in another state."}, "notes": ["A learned potential took the relaxation's first steps, and DFT finished it. No distortion of lower symmetry was looked for, except any that an order of spins or orbitals brings, so the crystal may be unstable against one.", "The hull is built from a list of measured and predicted phases of these elements, in the same method. Most of those were relaxed by a learned potential and then loosely by DFT, which in a few left the potential's cell as it was.", "In our tests the cohesive energies of 22 transition metals missed by 0.4 eV per atom on average, and a compound carries its elements' errors in proportion.", "The states at the Fermi level are averaged over about 0.1 eV.", "A label such as Fe1 counts that element's sites, in the structure's order.", "The formation energy is relative to hcp Sc (ferromagnetic in r²SCAN, unlike the real metal; the moments lower that metal by about 40 meV per Sc atom), ferromagnetic bcc Fe and α-rhombohedral B.", "r²SCAN puts the magnetic metals Cr, Fe and Co too low in energy beside many of their compounds, so one that has been made can seem unstable, most of all where that element is among its competing phases. In our tests, the formation energies of CoSb, Co₂P, Zr₂Co, HfCo₂, FeGe, FeSi and Cr₃Si lay about 0.1 to 0.2 eV per atom above measured ones, but those of Pt's alloys with Cr or Fe (CrPt₃, FePt, FePt₃ and Fe₃Pt) lay about as far below.", "r²SCAN can give a metal moments that are too large, or that the real one lacks, and can choose the wrong order."], "caution": "Some of these results are doubtful; see the notes after them.", "structure": {"cell": {"a": 5.08, "b": 4.81, "c": 6.98, "beta": 91.1}, "sites": [["Sc", "2e", 0.2103, 0.25, 0.2628], ["Fe", "2e", 0.0021, 0.25, 0.638], ["Fe", "2e", 0.4972, 0.25, 0.599], ["Fe", "4f", 0.3024, 0.0002, 0.8909], ["B", "2e", 0.65, 0.25, 0.8559], ["B", "2e", 0.9676, 0.25, 0.9371], ["B", "4f", 0.245, 0.5717, 0.588]], "relaxed_in": "r²SCAN", "before_relaxation": {"source": "a calculated one from the Alexandria database", "space_group": "P4_2/nmc", "origin_choice": 2, "cell": {"a": 4.965, "c": 6.82}, "sites": [["Sc", "2a", 0.75, 0.25, 0.75], ["Fe", "8g", 0.25, 0.506, 0.6141], ["B", "8g", 0.25, 0.0741, 0.9061]]}}, "values": {"formation_energy_eV_per_atom": -0.301, "energy_above_hull_meV_per_atom": 162, "cohesive_energy_eV_per_atom": 5.57, "band_gap_eV": 0.0, "states_at_fermi_level_per_eV_per_atom": 0.47, "unenhanced_sommerfeld_coefficient_mJ_per_K2_per_mol_of_atoms": 1.11, "density_g_per_cm3": 6.07, "volume_Å3_per_atom": 9.47, "magnetic_order": "ferrimagnetic", "kind_of_order_is_decided_in_this_method": true, "net_moment_μB_per_formula_unit": 3.48, "dimensions_of_bonding": 3, "is_polar": false, "nearest_neighbours_Å": {"B–B": 1.7, "Fe–B": 1.94, "Sc–B": 2.57}, "neighbours": {"Sc": "11 B at 2.57 to 3.06 Å and 12 Fe at 2.73 to 3.05 Å [1 more B at 3.65 Å]", "Fe1": "6 B at 2.01 to 2.37 Å, 4 Fe (1 at 2.53, 1 at 2.57 and 2 at 2.60 Å) and 3 Sc (2 at 2.73 and 1 at 2.84 Å)", "Fe2": "5 B (1 at 1.94, 2 at 2.01 and 2 at 2.05 Å), 6 Fe at 2.53 to 2.77 Å and 3 Sc (1 at 2.74 and 2 at 2.98 Å)", "Fe3": "5 B at 2.11 to 2.20 Å, 5 Fe at 2.40 to 2.60 Å and 3 Sc (1 at 2.91, 1 at 2.97 and 1 at 3.05 Å) [1 more B at 2.96 Å]", "B1": "1 B at 1.70 Å, 6 Fe (1 at 1.94, 4 at 2.15 and 1 at 2.37 Å) and 2 Sc at 2.65 Å", "B2": "1 B at 1.70 Å, 5 Fe (1 at 2.10, 2 at 2.11 and 2 at 2.20 Å) and 3 Sc (1 at 2.57 and 2 at 2.92 Å)", "B3": "1 B at 1.72 Å, 5 Fe at 2.01 to 2.17 Å and 2 Sc at 2.69 and 2.75 Å"}, "lowest_mixture_of_other_formulas": [{"formula": "Sc2FeB6", "space_group": "Pbam", "share_of_atoms": 0.5, "formation_energy_eV_per_atom": -0.764, "structure_is_from": "OQMD"}, {"formula": "Fe2B", "space_group": "I4/mcm", "share_of_atoms": 0.333, "formation_energy_eV_per_atom": -0.243, "structure_is_from": "the Materials Project"}, {"formula": "Fe", "share_of_atoms": 0.167}], "energy_above_that_mixture_meV_per_atom": 162}, "notes_on_the_results": {"notes": ["The crystal's relaxation moved far from the starting structure.", "The crystal's relaxation began in space group P4_2/nmc with 18 atoms in the primitive cell, and didn't keep that symmetry.", "Another structure of this formula, one from Alexandria in space group P4_2/n, lies 31 meV per atom below the crystal. That structure has a formation energy of −0.332 eV per atom and 10.0 Å³ per atom, and is listed with 18 atoms in its primitive cell. On its own mesh of k-points, that structure's gap is zero in r²SCAN.", "Against the structure on which the magnetic orders were first compared, the lowest one's relaxation strains the crystal by up to 2.9% and shifts atoms by up to 0.48 Å."]}, "run_times": {"relaxation_and_ground_state": ["The learned potential PET-OMat, first guess at the structure, which DFT may not use (18 atoms): 7 s on 4 vCPUs (AMD EPYC).", "r²SCAN single point, 13 runs (18 atoms): from 18 s (192 k-points, light settings) to 61 s (192 k-points, spin-polarised, light settings) on 4 vCPUs (Intel Xeon), summing to 8.2 min.", "r²SCAN single point, 42 runs (spin-polarised): from 5 s (18 atoms, 245 k-points, light settings) to 1.9 min (36 atoms, 5×5×5 k-mesh, light settings) on 16 vCPUs, summing to 25 min.", "r²SCAN relaxation, 20 runs (spin-polarised): from 18 s (18 atoms, 256 k-points, 7 steps) to 6.3 min (18 atoms, 256 k-points, 12 steps) on 16 vCPUs, summing to 29 min.", "r²SCAN single point, 4 runs (spin-polarised, light settings): from 25 s (36 atoms, 96 k-points) to 87 s (18 atoms, 192 k-points) on 16 vCPUs, summing to 3.3 min.", "r²SCAN single point (18 atoms, 60 k-points, spin-polarised): 5.6 min on 4 vCPUs (Intel Xeon).", "r²SCAN single point with band energies (18 atoms, 490 k-points, bands at 388 k-points, spin-polarised): 80 s on 16 vCPUs (Intel Xeon).", "Together these used 17 vCPU-hours."]}}